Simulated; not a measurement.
{"formula": "Ti3SiCN", "space_group": "P-3m1", "property": "plasma frequency and Fermi velocity", "method": {"name": "r²SCAN", "program": "The DFT code and BoltzTraP2 26.3.1", "known_error": "In our tests on 28 metals, its plasma frequencies missed the measured ones by 13% in the median and were mostly too high, most of all in the magnets Fe and FeSn, at 1.7 and 2.6 times the measured."}, "notes": ["BoltzTraP2 interpolated the bands from 423 irreducible k-points. The sums over the Fermi surface are at 300 K, without spin–orbit coupling. The plasma frequency is Drude's, unscreened. All electrons are taken to have one mean free path λ, which isn't calculated. Correlations that make electrons heavier are left out."], "structure": {"cell": {"a": 3.018, "c": 17.708}, "sites": [["Ti", "1a", 0, 0, 0], ["Ti", "1b", 0, 0, 0.5], ["Ti", "2d", "1/3", "2/3", 0.1352], ["Ti", "2d", "1/3", "2/3", 0.3636], ["Si", "2c", 0, 0, 0.2487], ["C", "2d", "1/3", "2/3", 0.5727], ["N", "2d", "1/3", "2/3", 0.9312]], "relaxed_in": "r²SCAN", "starting_structure": "a calculated one from the Open Quantum Materials Database"}, "values": {"plasma_frequency_eV": 3.23, "rms_fermi_velocity_1e5_m_per_s": 4.3, "resistivity_times_mean_free_path_1e-16_ohm_m2": 22.7, "lowest_plasma_frequency_eV": 2.58, "highest_plasma_frequency_eV": 3.51, "resistivity_times_mean_free_path_along_best_axis_1e-16_ohm_m2": 18.5, "resistivity_times_mean_free_path_along_worst_axis_1e-16_ohm_m2": 41.5}, "ground_state": {"method": "r²SCAN", "program": "dft", "energy_above_hull_meV_per_atom": 51, "magnetic_order": "none"}, "notes_on_the_results": {"notes": ["The plasma frequency is 3.51 eV in the ab plane and 2.58 along c, with a root mean square of 3.23. On their own k-mesh, these sums have 0.25 states per eV and atom at the Fermi level.", "The resistivity times λ is 18.5 × 10⁻¹⁶ Ω m² in the ab plane and 41.5 along c, with a harmonic mean of 22.7."]}, "run_times": {"this_property": ["r²SCAN single point with band energies (12 atoms, 441 k-points, bands at 61 k-points): 22 s on 4 vCPUs (Intel Xeon).", "r²SCAN single point with band energies, 4 runs (12 atoms, 441 k-points): from 8 s to 23 s (both of those: bands at 320 k-points) on 16 vCPUs, summing to 69 s.", "BoltzTraP2, band interpolation and Boltzmann transport, 3 runs (12 atoms, 7 bands): from 4 s (61 irreducible k-points) to 5 s (423 irreducible k-points) on 4 vCPUs (Intel Xeon), summing to 14 s.", "Together these used 21 vCPU-minutes."]}}